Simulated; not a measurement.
{"formula": "Sc3Zr2Ni2", "space_group": "C2/m", "property": "plasma frequency and Fermi velocity", "method": {"name": "r²SCAN", "program": "The DFT code and BoltzTraP2 26.3.1", "known_error": "In our tests on 28 metals, its plasma frequencies missed the measured ones by 13% in the median and were mostly too high, most of all in the magnets Fe and FeSn, at 1.7 and 2.6 times the measured."}, "notes": ["BoltzTraP2 interpolated the bands from 1747 irreducible k-points. The sums over the Fermi surface are at 300 K, without spin–orbit coupling. The plasma frequency is Drude's, unscreened. All electrons are taken to have one mean free path λ, which isn't calculated. Correlations that make electrons heavier are left out.", "These are the figures of the magnetic order that is given, and can change much with that order."], "caution": "The crystal's structure or ground state is in some doubt; see the notes after the results.", "structure": {"cell": {"a": 11.231, "b": 3.259, "c": 8.336, "beta": 115.57}, "sites": [["Sc", "2a", 0, 0, 0], ["Sc", "4i", 0.1131, 0, 0.4339], ["Zr", "4i", 0.3371, 0, 0.1832], ["Ni", "4i", 0.3263, 0, 0.7667]], "relaxed_in": "r²SCAN", "starting_structure": "a calculated one from the Alexandria database"}, "values": {"plasma_frequency_eV": 2.39, "rms_fermi_velocity_1e5_m_per_s": 2.27, "resistivity_times_mean_free_path_1e-16_ohm_m2": 20.9, "lowest_plasma_frequency_eV": 1.54, "highest_plasma_frequency_eV": 3.32, "resistivity_times_mean_free_path_along_best_axis_1e-16_ohm_m2": 11.7, "resistivity_times_mean_free_path_along_worst_axis_1e-16_ohm_m2": 42.5}, "ground_state": {"method": "r²SCAN", "program": "dft", "energy_above_hull_meV_per_atom": 50, "magnetic_order": "antiferromagnetic", "kind_of_order_is_decided_in_this_method": false}, "notes_on_the_results": {"notes": ["The plasma frequency is 3.32 eV along b, 1.93 at 2° from a and 1.54 at 2° from the normal to the ab plane, with a root mean square of 2.39. On their own k-mesh, these sums have 0.83 states per eV and atom at the Fermi level.", "The resistivity times λ is 11.7 × 10⁻¹⁶ Ω m² along b, 28.9 at 2° from a and 42.5 at 2° from the normal to the ab plane, with a harmonic mean of 20.9.", "The remaining notes are on the crystal's structure and ground state.", "The magnetic order is undecided, since the lowest states are too close to rank with confidence. DFT often gives a metal weak moments that the real one lacks, so this one's may not be real."]}, "run_times": {"this_property": ["r²SCAN single point with band energies, 11 runs (14 atoms, 405 k-points, spin-polarised): from 44 s (bands at 96 k-points) to 1.9 min (bands at 320 k-points) on 16 vCPUs (AMD EPYC), summing to 14 min.", "BoltzTraP2, band interpolation and Boltzmann transport, 4 runs (14 atoms, 24 bands): from 4 s (96 irreducible k-points) to 22 s (1,747 irreducible k-points) on 4 vCPUs (AMD EPYC), summing to 39 s.", "Together these used 3.9 vCPU-hours."]}}